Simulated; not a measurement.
{"material": "C2/m Ni₃Sn₄(001) on Fm-3m LaSe(100)", "family": "joints between two conductors", "design": {"substrate": "LaSe", "film": "Ni3Sn4", "fit": 1}, "method": "One abrupt interface between two stoichiometric slabs in vacuum, at 0 K, with the film strained to the substrate. Indices are on the axes of each space group's standard setting. Each crystal was relaxed beforehand in r²SCAN+rVV10 in VASP. The learned potential PET-MAD ranked its faces and endings, and with D3 chose the arrangement, and but for magnetic metals and some other magnets set the film's thinning and inner displacements and each slab's far face, which DFT holds as they are. r²SCAN+rVV10 in our DFT code (PAW, 480 eV, dipole correction) relaxed up to 6 Å on each side of the interface, and the same atoms of each slab alone, for up to three pairs of endings. The values are those of the pair with the highest work of separation less the cost of its two cuts, which is the potential's less what the bare slabs gain in DFT.", "check_against_measurements": {"summary": "The works were compared with published values for 30 pairs. The 6 pairs of solid elements, whose values rest on estimated surface energies, were 0.27 J/m² off (root mean square), but the 24 of a metal on a carbide, nitride or boride, mostly measured as liquid drops and then raised by 28% (the median by which the solid metals' calculated surface energies exceed their liquids' measured surface tensions), were 1.3 J/m² too high on average, and their differences hardly beat predicting none (1.15 against 1.26 J/m²). The work functions of 41 faces, nearly all of elements, were 0.31 eV off, and 0.11 eV too low on average. Works between other compounds, and the distance, are unchecked. About a fifth of the library was added after this comparison: most of its magnets, ordered alloys and semimetals, every crystal of over 24 atoms, and those with Pr, Nd or a noble gas.", "properties": {"work of separation": {"bar": "missed, with an error in a change of 1.18 J/m², against a bar of 0.45 and 1.44 for predicting no change", "least_change_taken_as_resolved": "1.45 J/m²"}, "contact potential": {"bar": "missed, with an error in a change of 0.41 eV, against a bar of 0.30 and 0.82 for predicting no change", "least_change_taken_as_resolved": "0.45 eV"}}}, "warnings": ["Nothing tests how far the two crystals would react in time, or whether this interface could be grown. Other faces, endings or oxygen contents can give very different values."], "substrate": {"formula": "LaSe", "space_group": "Fm-3m", "lattice_lengths_A": [6.083, 6.083, 6.083], "face": "(100)", "cells_in_the_ending": 1, "outer_planes_before_relaxing": "LaSe, LaSe at 3.0 Å", "on_the_relaxed_bare_face": "each element's outermost atom lies at a depth of 0.0 Å for Se and 0.3 Å for La", "bare_work_function_eV": 2.35}, "film": {"formula": "Ni3Sn4", "space_group": "C2/m", "lattice_lengths_A": [12.135, 4.041, 5.201], "face": "(001)", "cells_in_the_ending": 1, "outer_planes_before_relaxing": "NiSn, Sn at 0.7 Å, Ni at 1.7 Å, Sn at 2.6 Å", "on_the_relaxed_bare_face": "each element's outermost atom lies at a depth of 0.0 Å for Sn and 0.1 Å for Ni", "note": "The lattice lengths are the unstrained crystal's, and the bare levels the strained film's.", "bare_work_function_eV": 4.43}, "fit": "3 cells of Ni₃Sn₄(001) on 4 of LaSe(100), with [130] along [011], in 74.0 Å² and 95 atoms; the film is strained by +0.4% and +0.3% in the plane and −0.1% along its normal", "values": {"work_of_separation_J_per_m2": 1.55, "shortest_distance_across_A": 2.48, "contact_potential_eV": 2.08}, "standard_errors": {}, "definitions": {"work_of_separation_J_per_m2": "The energy to part the interface into two relaxed slabs, with the film still strained.", "shortest_distance_across_A": "The shortest distance between an atom of the substrate and one of the film.", "contact_potential_eV": "The film's work function less the substrate's, on the bare faces that join."}, "search": ["the learned potential PET-MAD, with D3's dispersion, relaxed 32 placings, and has a work of separation of 1.59 J/m² for this one", "LaSe ends, before relaxing and in one cell of its face, in LaSe, LaSe at 3.0 Å", "Ni₃Sn₄ ends, before relaxing and in one cell of its face, in NiSn, Sn at 0.7 Å, Ni at 1.7 Å, Sn at 2.6 Å"], "other_endings": [], "bonding": "shortest distance across 2.48 Å (Ni–Se, the film's atom first); contacts within 1.17 times their covalent radii and 0.7 Å of both atoms' shortest: Ni–Se 1.4 per nm² at 2.48 Å, Ni–La 2.7 per nm² at 2.73–2.75 Å, Sn–La 8.1 per nm² at 3.16–3.42 Å", "structure": {"cell_A": [[8.603, 0.0, 0.0], [0.0, 8.603, 0.0], [0.0, 0.0, 38.4]], "symbols": "La Se La Se La Se La Se La Se La Se La Se La Se La Se La Se La Se La Se La Se La Se La Se La Se Ni Sn Sn Ni Sn Sn Ni Ni Sn Sn Ni Sn Sn Ni Ni Sn Sn Ni Sn Sn Ni Ni Sn Sn Ni Sn Sn Ni Ni Sn Sn Ni Sn Sn Ni Ni Sn Sn Ni Sn Sn Ni Ni Sn Sn Ni Sn Sn Ni Ni Sn Sn Ni Sn Sn Ni Ni Sn Sn Ni Sn Sn Ni", "substrate_atoms": 32, "positions_from_the_learned_potential_A": [[2.15, 2.16, 6.9], [8.6, 0.01, 6.61], [8.6, 0.0, 9.76], [2.15, 2.15, 9.8], [2.15, 2.16, 12.74], [8.6, 0.0, 12.91], [0.02, 0.08, 16.24], [2.14, 2.17, 15.64], [2.15, 6.46, 6.9], [8.6, 4.31, 6.61], [8.6, 4.3, 9.76], [2.15, 6.46, 9.8], [2.15, 6.46, 12.78], [8.6, 4.31, 12.92], [8.58, 4.33, 16.47], [2.16, 6.48, 15.75], [6.45, 2.16, 6.9], [4.3, 0.01, 6.61], [4.3, 0.0, 9.76], [6.45, 2.15, 9.8], [6.46, 2.16, 12.78], [4.31, 8.6, 12.91], [4.42, 8.5, 16.11], [6.44, 2.15, 15.75], [6.45, 6.46, 6.9], [4.3, 4.31, 6.61], [4.3, 4.3, 9.76], [6.45, 6.46, 9.8], [6.46, 6.46, 12.81], [4.31, 4.31, 12.91], [4.24, 4.29, 16.25], [6.5, 6.41, 15.87], [4.71, 2.52, 31.71], [5.03, 5.08, 31.79], [1.54, 5.7, 31.34], [3.17, 4.07, 30.29], [4.85, 2.39, 29.27], [4.28, 5.83, 28.75], [1.66, 5.58, 28.58], [2.81, 7.3, 26.95], [5.9, 4.21, 26.83], [2.48, 4.76, 26.21], [4.13, 3.09, 25.26], [2.92, 7.16, 24.32], [5.24, 4.83, 23.69], [2.59, 4.61, 23.58], [3.77, 6.34, 21.91], [1.11, 6.07, 21.82], [3.44, 3.8, 21.32], [5.09, 2.13, 20.31], [3.83, 6.25, 19.17], [6.18, 3.91, 18.82], [3.62, 3.69, 18.83], [7.58, 5.39, 31.71], [7.89, 7.95, 31.79], [4.4, 8.57, 31.34], [6.04, 6.93, 30.29], [7.72, 5.25, 29.27], [7.15, 0.09, 28.75], [4.53, 8.44, 28.58], [5.68, 1.57, 26.95], [0.16, 7.08, 26.83], [5.35, 7.62, 26.21], [7.0, 5.95, 25.26], [5.79, 1.42, 24.32], [8.11, 7.7, 23.69], [5.46, 7.47, 23.58], [6.6, 0.56, 21.91], [3.99, 0.35, 21.79], [6.27, 6.66, 21.06], [7.96, 4.98, 20.23], [6.68, 0.5, 19.17], [0.42, 6.76, 18.81], [6.34, 6.59, 18.34], [1.84, 8.26, 31.71], [2.16, 2.21, 31.79], [7.27, 2.83, 31.34], [0.3, 1.2, 30.29], [1.99, 8.12, 29.27], [1.41, 2.96, 28.75], [7.4, 2.71, 28.58], [8.54, 4.43, 26.95], [3.03, 1.34, 26.83], [8.22, 1.89, 26.21], [1.27, 0.22, 25.26], [0.05, 4.29, 24.32], [2.37, 1.96, 23.69], [8.33, 1.74, 23.58], [0.87, 3.46, 21.96], [6.86, 3.22, 21.82], [0.54, 0.9, 21.32], [2.2, 7.85, 20.3], [1.06, 3.27, 19.32], [3.21, 1.12, 18.78], [0.64, 0.72, 18.82]], "relaxed_positions_A": [[2.15, 2.16, 6.9], [8.6, 0.01, 6.61], [8.6, 0.0, 9.76], [2.15, 2.15, 9.8], [2.15, 2.16, 12.74], [8.6, 0.0, 12.93], [-0.0, 0.07, 16.23], [2.12, 2.19, 15.64], [2.15, 6.46, 6.9], [8.6, 4.31, 6.61], [8.6, 4.3, 9.76], [2.15, 6.46, 9.8], [2.14, 6.45, 12.75], [8.6, 4.31, 12.97], [8.57, 4.34, 16.4], [2.15, 6.49, 15.73], [6.45, 2.16, 6.9], [4.3, 0.01, 6.61], [4.3, 0.0, 9.76], [6.45, 2.15, 9.8], [6.46, 2.17, 12.75], [4.3, 8.6, 12.93], [4.36, 8.55, 16.1], [6.42, 2.16, 15.73], [6.45, 6.46, 6.9], [4.3, 4.31, 6.61], [4.3, 4.3, 9.76], [6.45, 6.46, 9.8], [6.46, 6.45, 12.79], [4.3, 4.31, 12.93], [4.24, 4.31, 16.24], [6.47, 6.44, 15.86], [4.73, 2.5, 31.71], [5.05, 5.05, 31.8], [1.56, 5.67, 31.34], [3.19, 4.04, 30.3], [4.88, 2.36, 29.27], [4.3, 5.8, 28.75], [1.68, 5.55, 28.58], [2.83, 7.27, 26.96], [5.92, 4.18, 26.84], [2.5, 4.73, 26.21], [4.15, 3.06, 25.27], [2.94, 7.13, 24.33], [5.26, 4.8, 23.69], [2.61, 4.58, 23.58], [3.77, 6.33, 21.9], [1.12, 6.07, 21.81], [3.46, 3.79, 21.31], [5.1, 2.12, 20.29], [3.83, 6.23, 19.17], [6.21, 3.92, 18.82], [3.64, 3.66, 18.83], [7.6, 5.36, 31.71], [7.91, 7.92, 31.8], [4.42, 8.54, 31.34], [6.06, 6.91, 30.3], [7.74, 5.23, 29.27], [7.17, 0.06, 28.75], [4.55, 8.42, 28.58], [5.7, 1.54, 26.96], [0.19, 7.05, 26.84], [5.37, 7.59, 26.21], [7.02, 5.93, 25.27], [5.81, 1.39, 24.33], [8.13, 7.67, 23.69], [5.48, 7.45, 23.58], [6.6, 0.56, 21.9], [3.98, 0.35, 21.78], [6.28, 6.65, 21.05], [7.99, 4.94, 20.27], [6.7, 0.5, 19.17], [0.41, 6.72, 18.82], [6.3, 6.63, 18.33], [1.86, 8.23, 31.71], [2.18, 2.18, 31.8], [7.29, 2.8, 31.34], [0.32, 1.17, 30.3], [2.01, 8.09, 29.27], [1.43, 2.93, 28.75], [7.42, 2.68, 28.58], [8.56, 4.41, 26.96], [3.05, 1.31, 26.84], [8.24, 1.86, 26.21], [1.29, 0.19, 25.27], [0.07, 4.26, 24.33], [2.39, 1.94, 23.69], [8.35, 1.71, 23.58], [0.9, 3.43, 21.94], [6.86, 3.22, 21.82], [0.54, 0.87, 21.31], [2.21, 7.83, 20.29], [1.07, 3.26, 19.29], [3.23, 1.1, 18.81], [0.67, 0.69, 18.82]], "largest_force_eV_per_A": 0.027}, "run_times": ["structure search with the learned potential PET-MAD and D3 (95 atoms): 129 s on 16 vCPUs (AMD EPYC).", "r²SCAN+rVV10 relaxation of a slab in our DFT code, 3 runs (32 to 95 atoms): 32 to 214 s each on 16 vCPUs (Intel Xeon).", "r²SCAN+rVV10 single point of a slab in our DFT code, 3 runs (32 to 95 atoms): 17 to 599 s each on 16 vCPUs (AMD EPYC, Intel Xeon)."]}